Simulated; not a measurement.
{"formula": "LuTaO4", "space_group": "I4_1/a", "property": "point defect", "of": {"defect": "interstitial Ta"}, "method": {"name": "HSE06 supercell at one k-point, with the atoms held where r²SCAN left them after a search in PBEsol, and corrected for its size", "program": "VASP 6.6.1, with our DFT code for the band gap and the permittivities, and pydefect 0.10.1 for the correction"}, "notes": ["Charges from +5 to −1 were calculated, in a supercell of 60 atoms whose images lie 9.7 Å apart. There, at one mean-value k-point, away from Γ, VASP relaxed 18 defect structures with PBEsol, and then, with r²SCAN, the best at each charge that the defect held. A relaxation stops, often at its first step in the second functional, once it is predicted to gain under 4 meV more in the first or 8 meV in the second, and that gain is counted. One that runs out of steps may have up to 50 meV left. The size correction (after Kumagai and Oba) uses a static permittivity of 16 to 25 by axis.", "Each charge's spin was chosen at a k-point that splits degenerate levels, and in PBEsol unless another came close there, so a higher one may be the true one. Only its likeliest places were calculated, so a lower one may have been missed. Only the nearest neighbours are listed, so longer bonds may be left out.", "The remaining notes are on the crystal's structure and ground state.", "In a wide-gap oxide of Ti, V, Nb, Ta, Mo or W, the gap in r²SCAN is typically 0 to 15% below the measured edge of absorption, by our tests."], "caution": "Some of these results are doubtful; see the notes after them.", "structure": {"origin_choice": 2, "cell": {"a": 5.134, "c": 10.794}, "sites": [["Lu", "4a", 0, 0.25, 0.125], ["Ta", "4b", 0, 0.25, 0.625], ["O", "16f", 0.1848, 0.0007, 0.2834]], "relaxed_in": "r²SCAN", "starting_structure": "a guess, made by putting other elements into another crystal's structure, and relaxing or resizing it with learned potentials"}, "values": {"host_band_gap_eV": 6.01, "stable_charges": [5, 3, 1, 0, -1], "further_charges_may_be_stable": true, "transition_levels": [{"charges": "+5/+3", "above_valence_band_eV": 3.62, "below_conduction_band_eV": 2.39}, {"charges": "+3/+1", "above_valence_band_eV": 3.98, "below_conduction_band_eV": 2.03}, {"charges": "+1/0", "above_valence_band_eV": 4.87, "below_conduction_band_eV": 1.13}, {"charges": "0/-1", "above_valence_band_eV": 4.98, "below_conduction_band_eV": 1.03}]}, "ground_state": {"method": "r²SCAN", "program": "our DFT code", "energy_above_hull_meV_per_atom": 14, "magnetic_order": "none"}, "notes_on_the_results": {"notes": ["From another starting structure this defect rearranged the whole cell, so a lower form exists, its energies are upper limits, and its levels may be wrong.", "VASP then ran HSE06 on seven of the defect's structures and on the perfect cell, with the atoms held. Those are the states that were stable in r²SCAN or might become so, with any other spin that lay lowest in PBEsol but that neither of the two could hold, and the hybrid hasn't tested any other charge. The valence-band top is the perfect cell's highest level, moved by r²SCAN's step from its k-point to the true top, and the gap of 6.0 eV is HSE06's by our DFT code. These values leave out spin–orbit coupling, which narrows the ground state's gap by 0.05 eV.", "As the Fermi level rises through the gap, the defect's charge goes from +5 to +3, then +1, then 0, then −1. (+5/+3) lies 3.62 eV above the valence-band top and 2.39 eV below the conduction-band bottom. It takes more than one electron at once (negative U), and there the charge +4 lies 0.23 eV higher. (+3/+1) lies 3.98 eV above the valence-band top and 2.03 eV below the conduction-band bottom. It takes more than one electron at once, but there the charge +2 lies 0.04 eV higher, so near that a negative U isn't shown. (+1/0) lies 4.87 eV above the valence-band top and 1.13 eV below the conduction-band bottom. (0/−1) lies 4.98 eV above the valence-band top and 1.03 eV below the conduction-band bottom.", "Counting from the valence-band top, the study from r²SCAN's energies, in the same gap, has (+5/+3) at 3.60 eV; (+3/+1) at 3.90 eV; (+1/0) at 4.76 eV; (0/−1) at 4.93 eV.", "At a charge of +3, it has 6 O at 2.00 to 2.09 Å. At a charge of +1, it has 6 O at 2.03 to 2.22 Å. At a charge of +5, it has 6 O at 1.86 to 2.09 Å, and one Ta atom has moved 1.4 Å away from it. At a charge of 0, with one unpaired electron and 84% of the atoms' spin on three Ta, it has 6 O at 2.12 to 2.20 Å and 1 Ta at 2.54 Å. At a charge of −1, it has 6 O at 2.13 to 2.25 Å and 1 Ta at 2.53 Å.", "At a charge of +5 and +4 at least one starting structure didn't settle, or rearranged the whole cell, and is left out. Where Ta has a partly filled d or f shell, its levels are less sure, since its structures and spins come from semilocal functionals, and a hybrid too can misplace such a shell. At a charge of +5 the correction for the cell's size is 2.7 eV. It takes the charge as a point, and hasn't been tested here at so high a charge, so what rests on that state is less sure than usual.", "The charge 0 is stable by only 0.06 eV, which is within this method's error, so it may not be stable at all. In such a compound of Ta, HSE06's gap may be too wide as well as too narrow, and the levels' depths err with it.", "The remaining notes are on the crystal's structure and ground state.", "The crystal lies 14 meV per atom above another structure of this formula, one from the Materials Project in space group P2/c."], "on_the_method": {"known_error": "This sort of defect wasn't checked systematically, but donors' levels deeper than 0.1 eV were 0.3 eV from measured ones on average, and anion vacancies' 0.5 eV."}}, "run_times": {"this_property": ["Our DFT code, r²SCAN single point (12 atoms, 75 k-points): 9 s on 4 vCPUs (Intel Xeon).", "Our DFT code, HSE06 single point with band energies (12 atoms, 32 k-points, bands at 2 k-points): 15 s on 16 vCPUs (AMD EPYC).", "Our DFT code, r²SCAN single point with band energies (12 atoms, 128 k-points, bands at 4 k-points): 12 s on 4 vCPUs (Intel Xeon).", "Our DFT code, r²SCAN DFPT Γ-point phonons, permittivity and Born charges with their ground state (12 atoms, 75 k-points, further k-points of its own for the field's response): 17 s on 16 vCPUs (AMD EPYC).", "pydefect, finite-size charge corrections, 28 runs: 2 to 3 s each on 4 vCPUs, summing to 64 s.", "Its runs, timed or not, include those on the perfect crystal, and the semilocal search for the defect's structures."]}}